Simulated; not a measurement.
{"what": "The passage of one Sb atom through monolayer 1H-WS₂ with a vacancy of one W and all its six S neighbours.", "series": ["Metals through monolayer 1H-WS₂ with a vacancy of one W and all its six S neighbours (the metal changes)", "Sb through openings in monolayer 1H-WS₂ (the opening changes)"], "method": "Plane-wave PAW DFT in our DFT code, with a smooth cutoff about 330 eV, Gaussian smearing of 0.01 eV, a dipole correction and a search for lower electronic states at each minimum and top. Structures, and every value that names no other method, are from r²SCAN+rVV10 on Γ alone, at its own lattice constant. The values of HSE06+rVV10, rev-vdW-DF2, RPBE are single points at those structures, and not their own minima or saddles. HSE06's rVV10 has our DFT code's own fitted damping. RPBE has no dispersion. Each value under energies includes the change that r²SCAN+rVV10 gave on a Γ-centred 3×3 k-mesh. The periodic cell is neutral, with one guest, and the sheet free-standing, with no substrate, metal film or field. Energies are static, with no zero-point or thermal terms, and with collinear spin and no spin–orbit coupling.", "search": "The learned potential PET-MAD-S 1.6 proposed the structures: it dropped the atom on up to ten spots of each face (or of one, where they're alike) and put it at 16 random places in the sheet, all within 3.8 Å of the defect's middle, and relaxed 1 way through, of which 1 had its minima relaxed in DFT. The minima and tops given here were then relaxed in r²SCAN+rVV10, with every atom free and the cell fixed, the tops by a climbing elastic band. The atom was also dropped into the widest channel in r²SCAN+rVV10 itself. The path is the lowest over all those hops, which may be joined through copies by symmetry. Hops that looked far lower than the highest weren't climbed. No path was tried on which the atom stays behind in place of one of the sheet's, so a lower route may exist.", "lab_check": "The barriers are unchecked, as we found no measured one for a metal's passage through a known opening. Against related measurements, mostly on supported sheets or bulk crystals, r²SCAN+rVV10 missed two of our marks. Taking a top under the free atom's energy plus 0.3 eV as passable, it gave 4 of 5 reported outcomes (3 of them inferred with DFT's help), but not the only one that was blocked, Au at bilayer silica. For K on graphene it gave a binding 46% (0.46 eV) stronger, and a height just over 7% lower, than those on graphite, against marks of 25% and 7%. It met our marks on 6 bond lengths in graphene's holes (1.2% off on average; 4 are EXAFS fits of N-doped carbon powders) and on adatoms' sites and magnetism (5 of 6 right, but not Co's site).", "known_errors": "The search can miss a lower path or minimum. A second one, with other random starts and twice the effort, moved 5 of 58 random cases' barriers by over 0.1 eV: one down by 0.4 eV (53%), and four up by 8 to 14%. Another learned potential led DFT to a barrier over 0.1 eV lower in 2 of 27 (by 4 to 5%), and to such a deeper minimum in 1 of 28 (by 7% of its binding). Cells about twice as large moved 10 barriers by 0.05 eV on average (1.5% of their mean, but 45% of the smallest), and their binding energies by up to 7%, though the cases that depend most on the k-mesh weren't among them. In 4 cases VASP, on the same structures, differed by up to 0.02 eV in the barrier (at most 8%) and up to 0.13 eV in the binding energy (29% of that one).", "definitions": "A minimum counts if the guest has pulled none of the sheet's atoms from its place and lies within 4.6 Å of the defect's axis, or else only where no other was found. A landing is the lowest such one that an atom dropped from that side relaxed into, which can lie within the sheet, or at which the proposed paths stopped at over 2.1 Å from the middle on that side, if the way from there has the same top. A barrier is the path's top over that landing, so it leaves out the energy to get away again afterwards. The binding energy is the free atom's and the empty sheet's, less that of the deepest minimum that counts, which needn't lie on the path. A height is over the sheet's middle plane, as that lies about the atom. The solid metal is rhombohedral Sb.", "empty_sheet": {"cell": "W26S48", "unstrained_lattice_constant_A": 3.17, "faces_are_alike": true, "widest_straight_channel_radius_to_the_nuclei_A": 3.11, "cell_moment_muB": {"r²SCAN+rVV10": 4.0, "HSE06+rVV10": 4.0, "rev-vdW-DF2": 2.0, "RPBE": 4.0}, "highest_filled_and_lowest_empty_level_from_the_upper_vacuum_eV": {"r²SCAN+rVV10": [-5.6, -5.21], "HSE06+rVV10": [-5.9, -5.0]}, "about": "This is the lowest form that was found from starts near the plain cut. One whose atoms have hopped to other sites could be lower.", "largest_move_as_the_opening_relaxed_A": 0.34}, "free_atom_moment_muB": {"r²SCAN+rVV10": 3.0, "HSE06+rVV10": 3.0, "rev-vdW-DF2": 3.0, "RPBE": 3.0}, "outcome": "From above the atom relaxes as far as it does from below, so no barrier was found on the way in. What holds it back is the depth of its minimum. In r²SCAN+rVV10 the opening holds the atom 6.9 eV more tightly than the perfect sheet does, so getting away costs more than passing.", "energies": {"barrier_from_above_eV": {"r²SCAN+rVV10": 0.0}, "binding_energy_eV": {"r²SCAN+rVV10": 7.12, "HSE06+rVV10": 7.37, "rev-vdW-DF2": 7.26, "RPBE": 6.39}, "deepest_minimum_over_the_solid_metal_eV": {"r²SCAN+rVV10": -4.33}, "deepest_minimum_over_an_adatom_on_the_perfect_sheet_eV": {"r²SCAN+rVV10": -6.88, "HSE06+rVV10": -7.09, "rev-vdW-DF2": -6.97, "RPBE": -6.48}}, "agreement": {"binding_energy": "The 4 functionals span 0.98 eV (14% of r²SCAN+rVV10's value), and agree on the sign."}, "landing_from_above": {"height_A": -0.0, "nearest_neighbours_A": {"W": [2.96, 2.96, 3.0, 3.01, 3.03, 3.03]}, "guest_hirshfeld_moment_muB": 0.02, "guest_bader_charge_e": -0.4, "largest_move_of_a_sheet_atom_A": 0.18, "cell_moment_muB": {"r²SCAN+rVV10": 1.0, "HSE06+rVV10": 1.0, "rev-vdW-DF2": 1.0, "RPBE": 1.0}, "highest_filled_and_lowest_empty_level_from_the_upper_vacuum_eV": {"r²SCAN+rVV10": [-5.6, -5.42], "HSE06+rVV10": [-5.82, -5.35]}}, "structures": {"about": "Cartesian positions in Å, from r²SCAN+rVV10, of the guest and of 24 of the sheet's atoms about its way.", "cell": [[14.265, 8.236, 0.0], [-14.265, 8.236, 0.0], [0.0, 0.0, 17.0]], "empty": ["W 3.11 -0.20 0.00", "S 4.69 -0.93 1.57", "S 4.69 -0.93 -1.57", "S -2.88 1.66 1.50", "S -2.88 1.66 -1.50", "W -1.35 2.82 0.00", "S -1.54 4.54 1.58", "S -1.54 4.54 -1.58", "W 1.37 2.82 0.00", "S 2.90 1.68 1.51", "S 2.90 1.68 -1.51", "S 1.55 4.55 1.58", "S 1.55 4.55 -1.58", "W -1.76 -2.60 0.00", "S -0.01 -3.35 1.51", "S -0.01 -3.35 -1.51", "W 1.73 -2.59 0.00", "S 3.15 -3.60 1.57", "S 3.15 -3.60 -1.57", "S -3.16 -3.61 1.58", "S -3.16 -3.61 -1.58", "S -4.70 -0.94 1.58", "S -4.70 -0.94 -1.58", "W -3.11 -0.24 0.00"], "landing_from_above": ["Sb -0.04 -0.02 0.00", "W 3.00 -0.10 0.00", "S 4.62 -0.89 1.55", "S 4.62 -0.89 -1.55", "S -2.97 1.71 1.56", "S -2.97 1.71 -1.56", "W -1.40 2.65 0.00", "S -1.55 4.45 1.55", "S -1.55 4.45 -1.55", "W 1.41 2.64 0.00", "S 3.00 1.73 1.55", "S 3.00 1.73 -1.55", "S 1.54 4.45 1.55", "S 1.54 4.45 -1.55", "W -1.61 -2.52 0.00", "S 0.00 -3.43 1.56", "S 0.00 -3.43 -1.56", "W 1.59 -2.54 0.00", "S 3.08 -3.57 1.55", "S 3.08 -3.57 -1.55", "S -3.09 -3.56 1.56", "S -3.09 -3.56 -1.56", "S -4.63 -0.89 1.56", "S -4.63 -0.89 -1.56", "W -2.99 -0.13 0.00"]}, "run_times": ["relaxation with r²SCAN+rVV10 in our DFT code (3 atoms): 5 s on 8 vCPUs (AMD EPYC).", "starting structures, relaxed by the learned potential PET-MAD-S 1.6 (74 atoms): 61 s on 4 vCPUs (AMD EPYC).", "r²SCAN+rVV10 relaxations in our DFT code, with searches for lower electronic states, 21 runs (74 to 75 atoms): 188 to 1,793 s each on 16 vCPUs (AMD EPYC, Intel Xeon).", "a search for resting places and paths, by the learned potential PET-MAD-S 1.6 (75 atoms): 262 s on 8 vCPUs (Intel Xeon).", "single points in our DFT code, with searches for lower electronic states, by r²SCAN+rVV10, rev-vdW-DF2, RPBE, 3 runs (1 to 75 atoms): 32 to 774 s each on 16 vCPUs (AMD EPYC, Intel Xeon).", "HSE06+rVV10 single point in our DFT code, started from r²SCAN+rVV10's, with searches for lower electronic states (75 atoms): 43 s on one H100.", "HSE06+rVV10 single point in our DFT code, started from r²SCAN+rVV10's, with searches for lower electronic states, 2 runs (1 to 74 atoms): 19 to 67 s each on one H200.", "r²SCAN+rVV10 relaxation of the solid metal in our DFT code (2 atoms): 20 s on 8 vCPUs (AMD EPYC)."]}